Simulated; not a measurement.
{"material": "amorphous Hf₂Si₂O₅N₂", "defect": "La in place of Hf", "method": "These results are calculated by density functional theory, in the hybrid HSE06 unless a key names another functional. The film is modelled by 6 periodic cells, with no surface, which were chosen from 12 for a low energy, a wide gap and few dangling bonds. First the learned potential PET-MAD-S 1.6 quenched them from the melt at about 70 K/ps, with springs to keep hot anions from pairing. r²SCAN then aged each by keeping whichever of over 100 local disturbances lowered it, and r²SCAN+rVV10 relaxed it to zero stress. Plain r²SCAN then relaxed its atoms once more. Each site is a random Hf atom of a cell. The film only relaxes about the defect, and isn't melted or annealed with it, so an impurity that was there during growth may be bonded otherwise. Our plane-wave PAW DFT code relaxed each charge at fixed volume and spin, first in r²SCAN (500 eV) from distorted starts and from the neighbouring charges' structures, and then in HSE06 (450 eV) from the best of those, at Γ. Spin–orbit coupling and zero-point motion are left out. Charged cells have Kumagai and Oba's correction, and vertical levels that of Gake et al., both in our own code, with the film's dielectric constants from perturbation theory in r²SCAN, at Γ in one to three of its cells.", "known_error": "In our tests, mostly on vacancies, H and main-group guests in oxides and nitrides, a site's thermodynamic level in HSE06 moved by 0.05 eV in VASP at the same structures (root mean square), by 0.2 in a cell four times as large, and by 0.2 with 60% more starts, which moved a mean of six sites by 0.1. Most hardly moved, and a few by 1 eV or more. Those starts moved HSE06's vertical levels by 0.4 eV, and formation energies in both HSE06 and r²SCAN by 0.2, apart from two sites in Si₃N₄. Where we compared them, HSE06's gaps of such cells lay from about 1.5 eV under measured ones (SiO₂ and AlN) to about 1 over (Nb₂O₅), so whether a level near an edge is in a real film's gap isn't settled.", "check_against_measurements": "We found no measured level of an identified defect in an amorphous nitride. In HSE06, eleven vertical levels in amorphous oxides were 0.9 eV from measured absorption, photoemission and detrapping energies (root mean square), which misses our bar of 0.6, though an absorption also has the attraction that these leave out. The error in a change was 1.2 eV, against 2.1 for predicting none. HSE06's thermodynamic levels in two silicate glasses failed against redox potentials in melts: under 80% of pairs were in order, and changes were worse than predicting none. A melt compensates each charge and these cells don't, and the errors follow the defect's charge, by about 1 eV for each unit.", "definitions": "A level is the Fermi level at which two relaxed charges are equal in energy, whatever barrier lies between them. A vertical level keeps the atoms of its first charge, and has no attraction between electron and hole. Each method's edges are its own highest filled and lowest empty levels of the same cell with nothing added. They can be tail states, and they and the film's own traps can lie on the miscoordinated atoms that a fast quench leaves. U is the level at which a charge gains an electron less that at which it loses one. It is given only at sites where every carrier is on or beside the defect, and the spin on the La changes in both steps with no bond between anions made or broken, so its mean needn't be the difference of the mean levels. A carrier counts as spread if under about half of it lies in a sphere of 15 atoms' volume. So small a cell can't hold a shallow, hydrogen-like state. A state with no unpaired electron is spin-restricted. Each method has its own state of each charge, which is the lowest that it found, except that one with a spread carrier has to be 0.7 eV lower to count, and one with a carrier trapped elsewhere 0.5 eV. Charges that weren't tried can be lower, as the film itself can trap further carriers. A bond is any contact within 0.45 Å of the covalent radii's sum that no third atom bridges at over 80°. Formation energies have the Fermi level at the method's own valence edge, and exchange atoms with double hcp La and hcp Hf. They leave out what the glass itself gained, where undoing the defect shows a gain. If the La held all the change, its formal valence would be the charge plus 4. An atom's spin or share is that in its Voronoi cell.", "charges_tried": ["0", "−1"], "site": "2 of 6", "place_angstrom": [9.55, 0.52, 7.88], "bonds_of_the_Hf_that_was_there_in_r2scan": "N at 1.95, O at 2.11, N at 2.12, O at 2.16, O at 2.37, N at 2.57 Å", "the_host_cells_atoms_by_number_of_bonds_in_r2scan": {"Hf": {"5": 5, "6": 8, "7": 7}, "N": {"3": 13, "4": 7}, "O": {"2": 19, "3": 27, "4": 4}, "Si": {"4": 20}}, "structure_before_relaxing_made_from_the_r2scan_host": {"lattice_angstrom": [[11.455, 0.449, -0.121], [0.453, 11.034, -0.232], [-0.119, -0.224, 11.105]], "positions_angstrom": {"Hf1": [3.42, 9.98, 8.93], "Hf2": [8.61, 2.33, 2.65], "Hf3": [7.91, 3.06, 6.14], "Hf4": [0.25, 1.92, 4.17], "Hf5": [-0.2, 7.0, 1.95], "Hf6": [10.84, 3.93, 0.81], "Hf7": [0.76, 9.98, 2.59], "Hf8": [3.11, 8.39, 0.63], "Hf9": [9.37, 10.28, 3.95], "Hf10": [5.69, 11.09, 10.83], "Hf11": [2.98, 0.39, 5.94], "Hf12": [1.41, 6.32, 4.52], "Hf13": [5.5, 1.24, 3.21], "Hf14": [6.29, 0.53, 7.94], "Hf15": [3.27, 5.1, 10.76], "Hf16": [2.29, 0.94, 0.86], "Hf17": [9.76, 4.88, 4.41], "Hf18": [0.36, 7.86, 10.0], "Hf19": [6.05, 4.34, 3.21], "N20": [8.46, 10.96, 8.68], "N21": [3.08, 7.4, 5.21], "N22": [2.16, 9.98, 4.39], "N23": [2.19, 0.65, 9.81], "N24": [6.29, 5.25, 1.44], "N25": [8.78, 5.88, 8.66], "N26": [7.44, 10.06, -0.13], "N27": [10.71, 1.06, 9.57], "N28": [4.09, 0.1, 4.29], "N29": [2.78, 10.25, 1.85], "N30": [2.93, 9.82, 6.92], "N31": [2.13, 4.4, 4.07], "N32": [8.01, 3.86, 4.06], "N33": [10.63, 3.36, 5.56], "N34": [4.58, 7.02, 0.16], "N35": [9.26, 3.08, 7.87], "N36": [-0.98, 0.41, 3.71], "N37": [7.49, 3.8, 10.07], "N38": [7.73, 6.61, -0.03], "N39": [6.3, 3.1, 7.65], "O40": [0.54, 2.04, 8.01], "O41": [11.2, 4.92, 7.79], "O42": [0.82, 2.33, 11.0], "O43": [6.53, 8.11, 1.75], "O44": [3.91, 3.89, 6.26], "O45": [6.66, 2.59, 2.12], "O46": [4.42, 1.39, 6.95], "O47": [11.1, 9.52, 8.19], "O48": [9.49, 1.88, 0.83], "O49": [5.96, 2.63, 5.14], "O50": [1.79, 2.24, 2.57], "O51": [4.78, 4.09, 9.86], "O52": [4.21, 9.72, 10.9], "O53": [8.69, 5.34, 6.08], "O54": [2.98, 4.32, 1.33], "O55": [10.85, 6.48, 3.82], "O56": [11.58, 5.56, 1.39], "O57": [7.63, 0.85, 3.7], "O58": [8.05, 1.13, 6.52], "O59": [10.55, 3.53, 2.95], "O60": [0.82, 8.05, 5.99], "O61": [8.17, 8.98, 4.8], "O62": [8.71, 8.35, 9.28], "O63": [10.08, 4.25, 10.18], "O64": [1.64, 4.99, 6.46], "O65": [6.53, 10.06, 6.5], "O66": [4.14, 8.42, 3.0], "O67": [2.09, 8.86, 9.95], "O68": [10.26, 7.17, 10.86], "O69": [8.84, 4.33, 1.4], "O70": [5.84, 1.65, 9.82], "O71": [10.96, 9.1, 3.27], "O72": [1.96, 2.2, 5.59], "O73": [1.64, 7.04, 2.75], "O74": [5.02, 5.92, 3.86], "O75": [0.81, 6.73, 8.41], "O76": [0.7, 11.24, 0.86], "O77": [10.0, 7.54, 6.67], "O78": [10.16, 10.33, -0.39], "O79": [4.31, 3.11, 3.25], "O80": [2.22, 4.58, 9.08], "O81": [7.4, 7.52, 6.89], "O82": [6.23, 10.66, 1.88], "O83": [4.2, 1.37, 1.28], "O84": [5.68, 8.14, 5.05], "O85": [5.38, 10.52, 8.83], "O86": [10.32, 10.22, 5.98], "O87": [8.74, 9.53, 2.18], "O88": [1.95, 6.81, -0.15], "O89": [0.68, 8.61, 1.0], "Si90": [4.51, 7.39, 4.28], "Si91": [2.3, 8.82, 5.71], "Si92": [6.16, 6.86, 0.78], "Si93": [6.97, 8.68, 5.82], "Si94": [10.39, 0.79, 0.0], "Si95": [8.6, 9.83, 9.92], "Si96": [8.82, 6.91, 10.03], "Si97": [7.32, 9.5, 1.47], "Si98": [8.88, 4.2, 9.13], "Si99": [0.72, 1.46, 9.56], "Si100": [10.81, 3.46, 7.26], "Si101": [5.08, 2.83, 6.51], "Si102": [8.71, 6.62, 7.13], "Si103": [3.57, 9.97, 3.29], "Si104": [2.44, 3.81, 5.62], "Si105": [7.65, 4.93, 0.45], "Si106": [1.17, 5.21, 8.08], "Si107": [10.91, 8.87, 6.72], "Si108": [6.04, 3.24, 9.4], "Si109": [2.82, 3.57, 2.73], "La110": [9.55, 0.52, 7.88]}}, "gap_in_hse06_ev": 4.17, "gap_in_r2scan_ev": 3.25, "levels": [{"charges": "0/−1", "above_valence_edge_in_hse06_ev": 0.73, "below_conduction_edge_in_hse06_ev": 3.45, "above_valence_edge_in_r2scan_ev": 0.13, "notes_on_hse06": ["Here the spin changes on the atoms beside the La, and hardly on the La itself."]}], "vertical_levels": [{"from_charge": "0", "to_charge": "−1", "above_valence_edge_in_hse06_ev": 2.04, "below_conduction_edge_in_hse06_ev": 2.13}], "states_in_hse06": [{"charge": "0", "unpaired_electrons": 1, "carriers": "on or beside the defect", "lowest_of_the_charges_tried_at_fermi_levels": "below 0.73 eV", "formation_energy_in_r2scan_ev": 2.0, "bonds_of_the_added_La": "N at 2.32, O at 2.37, O at 2.38, N at 2.45, O at 2.55, N at 2.66, O at 2.74 Å", "atoms_with_most_spin": [{"atom": "N20", "spin": 0.85, "from_the_added_atom_angstrom": 2.4, "bonds": "Si at 1.71, Hf at 2.10, La at 2.45 Å"}], "other_minima": [{"uncorrected_energy_over_this_in_hse06_ev": 0.13, "unpaired_electrons": 1}], "unpaired_electrons_tried_in_either_method": [1], "starts": {"HSE06": 3, "r²SCAN": 8}, "largest_force_ev_per_angstrom": 0.016, "relaxed_positions_of_atoms_that_moved_over_0.15_angstrom": {"Hf3": [7.83, 3.2, 6.18], "N27": [10.75, 1.1, 9.71], "N35": [9.22, 3.24, 7.84], "O47": [11.15, 9.41, 8.1], "O49": [5.92, 2.9, 5.17], "O51": [4.75, 3.99, 9.98], "O58": [7.87, 1.27, 6.49], "O61": [8.03, 8.88, 4.63], "O65": [6.76, 10.06, 6.59], "O74": [5.13, 5.96, 3.98], "O75": [0.96, 6.76, 8.36], "O77": [10.07, 7.38, 6.65], "O84": [5.56, 8.22, 5.28], "O86": [10.2, 9.94, 5.79], "La110": [9.9, 0.68, 7.58]}}, {"charge": "−1", "unpaired_electrons": 0, "lowest_of_the_charges_tried_at_fermi_levels": "above 0.73 eV", "formation_energy_in_r2scan_ev": 2.13, "correction_included_in_hse06_ev": 0.14, "bonds_of_the_added_La": "N at 2.30, N at 2.33, O at 2.38, O at 2.40, O at 2.55, N at 2.66, O at 2.86 Å", "unpaired_electrons_tried_in_either_method": [0], "starts": {"HSE06": 1, "r²SCAN": 7}, "largest_force_ev_per_angstrom": 0.038, "relaxed_positions_of_atoms_that_moved_over_0.15_angstrom": {"Hf3": [7.8, 3.2, 6.18], "N27": [10.78, 1.14, 9.73], "N35": [9.21, 3.25, 7.83], "N39": [6.23, 3.23, 7.69], "O47": [11.17, 9.41, 8.1], "O49": [5.9, 2.87, 5.16], "O58": [7.84, 1.27, 6.45], "O61": [8.03, 8.94, 4.66], "O77": [10.07, 7.4, 6.65], "O84": [5.64, 8.04, 5.22], "O86": [10.25, 9.95, 5.78], "La110": [9.8, 0.66, 7.67]}}]}